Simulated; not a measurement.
{"series": "Knocking O off fluorinated monoclinic HfO₂(001), with 7.6 bridging F per nm², from atom 98", "what_changes": "the kick's angle from the normal, at one azimuth", "about": "These values are gathered from the members' own records, and the series may have further members that aren't given here. A pair of members is compared in the methods that have both. The methods disagree on it if two put it in opposite orders, each by more than any stated margin, and it's otherwise too close to tell if one is within that margin. Signs are counted likewise. A percentage is null where the mean size is within the margin. Agreement between methods doesn't show that they're right.", "quantities": [{"quantity": "the least kick that takes it off, in eV", "methods_and_checks": ["Molecular dynamics in r²SCAN in VASP, on few k-points, with each threshold found to within 3%. Where surfaces are compared, each has one site, chosen for its few bonds to the host, and beside a foreign atom if any is. It needn't be the easiest site. A group's atoms all get the same velocity, and the threshold for a recoil of just one of them could be quite different. A sample was searched again in other functionals. Three thresholds in r²SCAN were checked against electron-beam damage. A threshold's largest part is the energy to free an atom, which was checked by 24 elements' cohesive energies, without zero-point or spin–orbit terms. In r²SCAN those are a mean of 0.36 eV (6%) off, and the differences between elements 0.51 eV (25%), of which 94% have the right sign. The three thresholds meet the marks that were set beforehand, and those differences miss theirs, of 20%. Neither check has a surface of this sort, so it's unchecked."], "members": [{"member": "0°", "r²SCAN": 10.4}, {"member": "25°", "note": "After a weaker kick it comes back while moving fast sideways, and might then bounce off.", "r²SCAN": 12.8}, {"member": "50°", "note": "After a weaker kick it comes back while moving fast sideways, and might then bounce off.", "r²SCAN": 16.0}]}, {"quantity": "the frozen removal energy, in eV", "methods_and_checks": ["In VASP, on few k-points. The energy to take the kicked atoms far away with every atom frozen, theirs and the slab's, as single points on the r²SCAN structure. The slab and the free atoms are each neutral, and each the lowest that a few starting spins led to. The other methods start from r²SCAN's electronic states, and only rVV10 has long-range dispersion. Nothing relaxes, so it's more than a desorption energy. It can't be measured."], "members": [{"member": "0°", "r²SCAN": 9.79, "r²SCAN+rVV10": 9.86, "PBEsol": 10.14, "RPBE": 9.17, "HSE06": 9.47}, {"member": "25°", "r²SCAN": 9.79, "r²SCAN+rVV10": 9.86, "PBEsol": 10.14, "RPBE": 9.17, "HSE06": 9.47}, {"member": "50°", "r²SCAN": 9.79, "r²SCAN+rVV10": 9.86, "PBEsol": 10.14, "RPBE": 9.17, "HSE06": 9.47}], "agreement": {"margin": 0.1, "all methods": {"on_each_member's_sign": {"agree": 3, "disagree": 0}, "on_each_pair's_order": {"agree": 0, "disagree": 0, "too_close_to_tell": 3}}, "r²SCAN+rVV10 against r²SCAN": {"on_each_member's_sign": {"agree": 3, "disagree": 0}, "on_each_pair's_order": {"agree": 0, "disagree": 0, "too_close_to_tell": 3}, "mean_difference": 0.07, "mean_absolute_difference_as_percent_of_the_mean_size": 0.7, "mean_absolute_difference_in_changes_between_members_as_percent_of_their_mean_size": null}, "PBEsol against r²SCAN": {"on_each_member's_sign": {"agree": 3, "disagree": 0}, "on_each_pair's_order": {"agree": 0, "disagree": 0, "too_close_to_tell": 3}, "mean_difference": 0.35, "mean_absolute_difference_as_percent_of_the_mean_size": 3.6, "mean_absolute_difference_in_changes_between_members_as_percent_of_their_mean_size": null}, "RPBE against r²SCAN": {"on_each_member's_sign": {"agree": 3, "disagree": 0}, "on_each_pair's_order": {"agree": 0, "disagree": 0, "too_close_to_tell": 3}, "mean_difference": -0.62, "mean_absolute_difference_as_percent_of_the_mean_size": 6.3, "mean_absolute_difference_in_changes_between_members_as_percent_of_their_mean_size": null}, "HSE06 against r²SCAN": {"on_each_member's_sign": {"agree": 3, "disagree": 0}, "on_each_pair's_order": {"agree": 0, "disagree": 0, "too_close_to_tell": 3}, "mean_difference": -0.32, "mean_absolute_difference_as_percent_of_the_mean_size": 3.3, "mean_absolute_difference_in_changes_between_members_as_percent_of_their_mean_size": null}}}]}